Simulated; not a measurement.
{"formula": "C9H9Br3", "space_group": "P-1", "property": "band gap under pressure", "method": {"name": "r²SCAN+rVV10, from cells of slightly less and more volume with the shape and atoms relaxed, at 0 K", "program": "dft", "known_error": "In our tests of r²SCAN on nine mostly stiff crystals without moments, the gap's dE/d ln V was on average 1.0 eV from the measured one and its dE/dP 7 meV per GPa, though a soft crystal's error per GPa can be many times that."}, "notes": ["Its molecules, chains or layers are only weakly bound to one another, so the modulus, and any slope per GPa, is rough.", "The remaining notes are on the crystal's structure and ground state.", "In a crystal of molecules, the gap in r²SCAN+rVV10 was typically 35 to 45% narrower than by G₀W₀ in our tests."], "caution": "Some of these results are doubtful; see the notes after them.", "values": {"gap_slope_with_pressure_meV_per_GPa": -6.4, "gap_slope_with_log_volume_eV": 0.08, "least_direct_gap_slope_with_log_volume_eV": -0.12, "hydrostatic_bulk_modulus_GPa": 12.2}, "structure": {"cell": {"a": 7.471, "b": 8.992, "c": 9.052, "alpha": 120.19, "beta": 107.86, "gamma": 93.05}, "sites": [["C", "2i", 0.2177, 0.2109, 0.1246], ["C", "2i", 0.2343, 0.3308, 0.3199], ["C", "2i", 0.2413, 0.2733, 0.4384], ["C", "2i", 0.2437, 0.5121, 0.3957], ["C", "2i", 0.2529, 0.3821, 0.6205], ["C", "2i", 0.2605, 0.6327, 0.5768], ["C", "2i", 0.2549, 0.3073, 0.7357], ["C", "2i", 0.2631, 0.5604, 0.683], ["C", "2i", 0.2763, 0.8268, 0.6569], ["H", "2i", 0.0946, 0.2205, 0.0296], ["H", "2i", 0.1555, 0.8651, 0.6995], ["H", "2i", 0.1214, 0.2039, 0.6707], ["H", "2i", 0.1984, 0.073, 0.0833], ["H", "2i", 0.2683, 0.4088, 0.8743], ["H", "2i", 0.2777, 0.8622, 0.5589], ["H", "2i", 0.3471, 0.2502, 0.1075], ["H", "2i", 0.4095, 0.9061, 0.7813], ["H", "2i", 0.3757, 0.245, 0.7469], ["Br", "2i", 0.2313, 0.5935, 0.2353], ["Br", "2i", 0.2359, 0.0298, 0.3524], ["Br", "2i", 0.2833, 0.7223, 0.9309]], "relaxed_in": "r²SCAN+rVV10", "starting_structure": "a measured one from the Crystallography Open Database"}, "ground_state": {"method": "r²SCAN+rVV10", "program": "dft", "energy_above_hull_meV_per_atom": 117, "band_gap_eV": 3.42, "magnetic_order": "none"}, "notes_on_the_results": {"notes": ["With 2% less and more volume (steps of 0.02 in ln V), and the shape and atoms relaxed, the pressure changes by +0.26 and −0.22 GPa, which is a bulk modulus of 12.2 GPa. Each 1% of volume changes a by 0.49%, b by 0.24% and c by 0.24%, and the angles too.", "The r²SCAN+rVV10 gap changes by 0 meV when squeezed and by +3 meV when stretched, so dE/d ln V is 0.08 eV and dE/dP is −6.4 meV per GPa. The two sides differ, so that slope is rough.", "The least direct gap changes by +4 meV when squeezed and by −1 meV when stretched, so its dE/d ln V is −0.12 eV and its dE/dP is 10.1 meV per GPa. The two sides differ, so that slope is rough.", "A slope of under 1 eV in the volume is within the method's error, so even its sign is unsure."]}, "run_times": {"this_property": ["r²SCAN+rVV10 relaxation in a fixed cell, 11 runs (42 atoms, 80 k-points): from 14 s (1 step) to 93 s (8 steps) on 16 vCPUs, summing to 8.8 min.", "r²SCAN+rVV10 single point with band energies, 3 runs (42 atoms, 3×3×3 k-mesh, bands at 55 k-points): 9 to 36 s each on 16 vCPUs, summing to 60 s.", "Together these used 2.6 vCPU-hours."]}}